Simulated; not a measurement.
{"material": "AlN with Mg on 12.5% of the cation sites and Zr on 12.5% of the cation sites, with the dopants filling adjacent basal planes in turn, stress-free", "series": ["AlN with 6 Mg on cation sites and 6 Zr on cation sites, in a cell of 48 formula units, stress-free: the dopants' arrangement changes", "AlN with n Mg on cation sites and n Zr on cation sites, in a cell of 48 formula units, with the dopants filling adjacent basal planes in turn, stress-free: the number n changes"], "method": "Plane-wave PAW DFT in our DFT code, with static nuclei, in a neutral periodic cell of 48 formula units, Al36Mg6Zr6N48. Structures were searched with the learned potential PET-MAD, which also proposed the steps, and relaxed on r²SCAN+rVV10's forces at the k-point (¼, ¼, ¼). Values in r²SCAN, PBEsol and LDA are each relaxed again in that functional, on its own lattice, and HSE06's are single points on the r²SCAN+rVV10 structures. Energies, gaps and charges are taken on four k-points that include Γ, after a search for lower electronic states, which also tries spin in the main method, and in the others if the gap is narrow. A gap is between the last filled and the first empty level there, a defect's included. The smooth cutoff is centred at 570 eV, or 510 eV in HSE06. The cell's size and c/a are free, and it keeps its hexagonal or cubic shape. Coordinations are Hoppe's effective ones, with their weighted bond lengths. The layered structure is the wurtzite's own cell, relaxed with each column's mean buckling held at zero, so it needn't be a minimum. Rock salt and zinc blende have a quasi-random arrangement of their own. Two cells' levels are lined up by the mean electrostatic potential at their N atoms. There is no vibrational, surface or interface energy.", "known_errors": ["The checks against measurements give mean differences, for r²SCAN+rVV10 unless another method is named. Our marks were set beforehand. A value's is in brackets, and changes between compositions or stresses have to be within 50% of their size, with 80% going the right way.", "The lattice constant a, against AlScN and GaScN films: 0.8% off on 13 values (mark 1%); the changes are 31% off; 9 of 9 go the right way. This met our marks.", "The ratio c/a, against AlScN, AlBN, GaScN and ZnMgO films: 0.9% off on 20 values (mark 1.5%); the changes are 33% off; 12 of 12 go the right way. This met our marks.", "The HSE06 gap, against AlScN, AlBN, AlYN and ZnMgO films: 12% off on 13 values (mark 10%); the changes are 39% off; 7 of 8 go the right way. This missed our marks.", "The dopant's share past which rock salt is lower than wurtzite, against where it first appears in films: 33% off on 4 values (mark 25%). This missed our marks. It's 49% against 35 to 40% in AlScN, 37% against 58% in ZnMgO, and 19% against 30% in AlCrN.", "Other dopants weren't checked, nor the effects of vacancies or strain.", "VASP's r²SCAN+rVV10 differs by 1% on 7 energies (of 339 meV per formula unit on average).", "In undoped crystals, on 33 energies (of 350 meV per formula unit on average), the differences from the RPA are 3% for r²SCAN+rVV10, 5% for r²SCAN, 9% for PBEsol, 6% for LDA and 4% for HSE06.", "A doped cell's stress-free phases are searched twice, the second time harder. So a lower form may remain.", "Another quasi-random arrangement of the dopants changed 36 energies between phases by 5% on average, and 27 meV per formula unit at most."], "energy_over_the_wurtzite_phase_meV_per_formula_unit": {"layered hexagonal (held flat)": {"r²SCAN+rVV10": 169.1, "r²SCAN": 179.0, "PBEsol": 134.1, "LDA": 130.3, "HSE06": 160.9, "methods_agree_on_the_sign": "yes"}, "rock salt": {"r²SCAN+rVV10": 153.9, "r²SCAN": 197.3, "PBEsol": 76.4, "LDA": 59.1, "HSE06": 149.4, "methods_agree_on_the_sign": "yes"}, "zinc blende": {"r²SCAN+rVV10": 38.1, "r²SCAN": 38.3, "PBEsol": 38.9, "LDA": 39.9, "HSE06": 42.1, "methods_agree_on_the_sign": "yes"}}, "lowest_of_these": {"r²SCAN+rVV10": "wurtzite", "r²SCAN": "wurtzite", "PBEsol": "wurtzite", "LDA": "wurtzite", "HSE06": "wurtzite"}, "changes": {"from": "AlN with Mg on 12.5% of the cation sites and Zr on 12.5% of the cation sites, stress-free", "the wurtzite phase's own energy, in meV per formula unit": {"r²SCAN+rVV10": 18.0, "r²SCAN": 17.3, "PBEsol": 13.1, "LDA": 14.0, "HSE06": 18.8, "methods_agree_on_the_sign": "yes"}, "the layered hexagonal (held flat) phase's energy over the wurtzite phase's, in meV per formula unit": {"r²SCAN+rVV10": 52.2, "r²SCAN": 52.4, "PBEsol": 49.9, "LDA": 51.6, "HSE06": 47.5, "methods_agree_on_the_sign": "yes"}, "the rock salt phase's energy over the wurtzite phase's, in meV per formula unit": {"r²SCAN+rVV10": -18.0, "r²SCAN": -17.3, "PBEsol": -13.1, "LDA": -14.0, "HSE06": -18.8, "methods_agree_on_the_sign": "yes"}, "the zinc blende phase's energy over the wurtzite phase's, in meV per formula unit": {"r²SCAN+rVV10": -18.0, "r²SCAN": -17.3, "PBEsol": -13.1, "LDA": -14.0, "HSE06": -18.8, "methods_agree_on_the_sign": "yes"}, "the wurtzite phase's gap, in eV": {"r²SCAN+rVV10": 0.24, "r²SCAN": 0.25, "PBEsol": 0.23, "LDA": 0.26, "HSE06": 0.18, "methods_agree_on_the_sign": "yes"}, "the wurtzite phase's last filled and first empty levels, in eV": {"HSE06": [-0.15, 0.03]}}, "phases": {"wurtzite": {"search": "PET-MAD relaxed 51 starts, of which 51 kept this phase, and r²SCAN+rVV10 refined 2.", "r²SCAN+rVV10": {"a_A": 3.179, "c_A": 5.137, "c_over_a": 1.616, "mean_u": 0.3799, "least_and_most_buckling_of_a_column_A": [0.54, 0.7], "volume_per_cation_site_A3": 22.48, "by_element": {"Mg": {"coordination": 3.9, "bond_A": 2.015, "bader_charge_e": 1.69}, "Al": {"coordination": 4.0, "bond_A": 1.911, "bader_charge_e": 2.49}, "Zr": {"coordination": 3.8, "bond_A": 2.023, "bader_charge_e": 2.21}, "N": {"coordination": 3.9, "bond_A": 1.934, "bader_charge_e": -2.36}}}, "r²SCAN": {"a_A": 3.184, "c_A": 5.145}, "PBEsol": {"a_A": 3.186, "c_A": 5.141}, "LDA": {"a_A": 3.16, "c_A": 5.101}, "gap_eV": {"r²SCAN+rVV10": 2.46, "r²SCAN": 2.48, "PBEsol": 2.1, "LDA": 2.09, "HSE06": 3.19}}, "layered hexagonal (held flat)": {"r²SCAN+rVV10": {"a_A": 3.415, "c_A": 4.21, "c_over_a": 1.233, "mean_u": 0.5, "least_and_most_buckling_of_a_column_A": [0.0, 0.0], "volume_per_cation_site_A3": 21.27, "by_element": {"Mg": {"coordination": 4.3, "bond_A": 2.001, "bader_charge_e": 1.71}, "Al": {"coordination": 4.7, "bond_A": 1.99, "bader_charge_e": 2.51}, "Zr": {"coordination": 4.6, "bond_A": 2.048, "bader_charge_e": 2.31}, "N": {"coordination": 4.7, "bond_A": 2.0, "bader_charge_e": -2.39}}}, "r²SCAN": {"a_A": 3.42, "c_A": 4.216}, "PBEsol": {"a_A": 3.425, "c_A": 4.207}, "LDA": {"a_A": 3.398, "c_A": 4.168}, "gap_eV": {"r²SCAN+rVV10": 2.76, "r²SCAN": 2.79, "PBEsol": 2.31, "LDA": 2.29, "HSE06": 3.56}, "last_filled_and_first_empty_levels'_shifts_from_the_wurtzite_phase_eV": {"HSE06": [0.22, 0.59]}}, "rock salt": {"search": "PET-MAD relaxed 51 starts, of which 51 kept this phase, and r²SCAN+rVV10 refined 2.", "r²SCAN+rVV10": {"a_A": 4.167, "volume_per_cation_site_A3": 18.09, "by_element": {"Al": {"coordination": 5.8, "bond_A": 2.049, "bader_charge_e": 2.53}, "Zr": {"coordination": 5.9, "bond_A": 2.153, "bader_charge_e": 2.36}, "Mg": {"coordination": 5.8, "bond_A": 2.142, "bader_charge_e": 1.71}, "N": {"coordination": 5.8, "bond_A": 2.071, "bader_charge_e": -2.41}}}, "r²SCAN": {"a_A": 4.172}, "PBEsol": {"a_A": 4.172}, "LDA": {"a_A": 4.138}, "gap_eV": {"r²SCAN+rVV10": 2.07, "r²SCAN": 2.1, "PBEsol": 1.61, "LDA": 1.58, "HSE06": 2.78}, "last_filled_and_first_empty_levels'_shifts_from_the_wurtzite_phase_eV": {"HSE06": [0.14, -0.27]}}, "zinc blende": {"search": "PET-MAD relaxed 51 starts, of which 51 kept this phase, and r²SCAN+rVV10 refined 2.", "r²SCAN+rVV10": {"a_A": 4.483, "volume_per_cation_site_A3": 22.52, "by_element": {"Al": {"coordination": 4.0, "bond_A": 1.903, "bader_charge_e": 2.49}, "Zr": {"coordination": 4.0, "bond_A": 2.052, "bader_charge_e": 2.25}, "Mg": {"coordination": 4.0, "bond_A": 2.058, "bader_charge_e": 1.69}, "N": {"coordination": 3.9, "bond_A": 1.931, "bader_charge_e": -2.36}}}, "r²SCAN": {"a_A": 4.489}, "PBEsol": {"a_A": 4.49}, "LDA": {"a_A": 4.454}, "gap_eV": {"r²SCAN+rVV10": 2.51, "r²SCAN": 2.53, "PBEsol": 2.09, "LDA": 2.09, "HSE06": 3.22}, "last_filled_and_first_empty_levels'_shifts_from_the_wurtzite_phase_eV": {"HSE06": [-0.2, -0.18]}}}, "r²SCAN+rVV10_structure_of_the_wurtzite_phase": {"cell_A": [[9.538, 0.0, 0.0], [0.0, 11.013, 0.0], [0.0, 0.0, 10.275]], "fractional_positions": {"Mg": "0.9940 0.9995 0.9992; 0.1683 0.2511 0.0007; 0.4985 0.2511 0.0007; 0.3333 0.4945 0.0032; 0.6724 0.9997 0.9991; 0.8333 0.7564 0.0023", "Al": "0.0037 0.1649 0.2601; 0.1702 0.4144 0.2616; 0.9980 0.9999 0.4993; 0.1662 0.2496 0.4998; 0.0023 0.1646 0.7413; 0.1682 0.4152 0.7411; 0.9969 0.6678 0.2635; 0.1639 0.9195 0.2630; 0.0016 0.4997 0.5007; 0.1672 0.7505 0.5018; 0.9971 0.6673 0.7357; 0.1646 0.9196 0.7358; 0.3334 0.1708 0.2612; 0.4965 0.4144 0.2616; 0.3333 0.0011 0.5004; 0.5006 0.2496 0.4998; 0.3333 0.1700 0.7396; 0.4984 0.4152 0.7410; 0.3334 0.6639 0.2626; 0.5029 0.9196 0.2629; 0.3334 0.4995 0.5005; 0.4995 0.7505 0.5018; 0.3334 0.6649 0.7392; 0.5019 0.9196 0.7359; 0.6630 0.1649 0.2601; 0.8334 0.4144 0.2653; 0.6687 0.9999 0.4993; 0.8334 0.2472 0.5003; 0.6644 0.1646 0.7413; 0.8333 0.4139 0.7308; 0.6699 0.6678 0.2635; 0.8333 0.9175 0.2560; 0.6651 0.4997 0.5007; 0.8334 0.7523 0.4993; 0.6695 0.6673 0.7356; 0.8333 0.9175 0.7495", "Zr": "0.0033 0.4966 0.9982; 0.1617 0.7533 0.9964; 0.3331 0.0104 0.9975; 0.5051 0.7534 0.9965; 0.8334 0.2382 0.9961; 0.6633 0.4967 0.9981", "N": "0.0013 0.9999 0.2056; 0.1669 0.2506 0.2062; 0.0000 0.1665 0.4453; 0.1668 0.4170 0.4464; 0.9994 0.9996 0.6830; 0.1665 0.2507 0.6837; 0.0035 0.1661 0.9223; 0.1663 0.4185 0.9233; 0.0003 0.4994 0.2072; 0.1665 0.7502 0.2046; 0.0011 0.6666 0.4474; 0.1671 0.9161 0.4471; 0.0001 0.4998 0.6860; 0.1668 0.7500 0.6882; 0.9970 0.6649 0.9209; 0.1671 0.9198 0.9206; 0.3334 0.0008 0.2070; 0.4998 0.2506 0.2062; 0.3333 0.1668 0.4460; 0.4999 0.4170 0.4464; 0.3333 0.0012 0.6856; 0.5002 0.2506 0.6837; 0.3335 0.1709 0.9207; 0.5003 0.4184 0.9232; 0.3334 0.5008 0.2070; 0.5003 0.7501 0.2046; 0.3333 0.6673 0.4471; 0.4995 0.9161 0.4471; 0.3333 0.5003 0.6853; 0.4999 0.7500 0.6881; 0.3335 0.6669 0.9262; 0.4992 0.9199 0.9206; 0.6654 0.9999 0.2056; 0.8334 0.2496 0.2067; 0.6667 0.1665 0.4453; 0.8333 0.4165 0.4484; 0.6672 0.9996 0.6830; 0.8334 0.2479 0.6852; 0.6633 0.1663 0.9223; 0.8332 0.4125 0.9174; 0.6665 0.4994 0.2072; 0.8334 0.7481 0.2069; 0.6656 0.6666 0.4474; 0.8333 0.9165 0.4429; 0.6665 0.4997 0.6860; 0.8333 0.7504 0.6831; 0.6696 0.6648 0.9208; 0.8331 0.9155 0.9261"}}, "run_times": ["one phase's search with PET-MAD, and its r²SCAN+rVV10 relaxations in our DFT code, 6 runs (96 atoms): 128 to 387 s each on 8 vCPUs (AMD EPYC, Intel Xeon).", "one route's r²SCAN+rVV10 relaxations and elastic bands in our DFT code, with starts and steps from PET-MAD (96 atoms): 844 s on 8 vCPUs (AMD EPYC 9755).", "r²SCAN+rVV10 single points in our DFT code, with a search for lower electronic states and Bader charges (96 atoms): 550 s on 8 vCPUs (AMD EPYC 9755).", "the phases, bands and saddle relaxed again in r²SCAN, in our DFT code, with steps from PET-MAD (96 atoms): 299 s on 8 vCPUs (AMD EPYC 9755).", "r²SCAN single points in our DFT code, with a search for lower electronic states (96 atoms): 301 s on 8 vCPUs (AMD EPYC 9755).", "the phases, bands and saddle relaxed again in PBEsol, in our DFT code, with steps from PET-MAD (96 atoms): 284 s on 8 vCPUs (AMD EPYC 9755).", "PBEsol single points in our DFT code, with a search for lower electronic states (96 atoms): 79 s on 8 vCPUs (AMD EPYC 9755).", "the phases, bands and saddle relaxed again in LDA, in our DFT code, with steps from PET-MAD (96 atoms): 280 s on 8 vCPUs (AMD EPYC 9755).", "LDA single points in our DFT code, with a search for lower electronic states (96 atoms): 100 s on 8 vCPUs (AMD EPYC 9755).", "HSE06 single points in our DFT code, with a search for lower electronic states (96 atoms): 34 s on one H100."]}